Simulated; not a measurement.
{"formula": "KAgCoBr4", "space_group": "I-4", "property": "band gap", "method": {"name": "HSE06, without phonons or spin–orbit coupling", "program": "dft", "known_error": "In our tests on 44 magnetic insulators of 3d metals, HSE06 missed the measured gap, mostly an edge of absorption, by 0.7 eV on average, and was usually too wide."}, "notes": ["The least direct gap is taken within one spin.", "Excitations within a partly filled d shell can absorb light far below this gap.", "Coordinates of k are in the reciprocal axes of the conventional cell.", "The remaining notes are on the crystal's structure and ground state.", "r²SCAN+U+rVV10 can choose the wrong magnetic order, or give one to a crystal that really has none."], "caution": "The crystal's structure or ground state is in some doubt; see the notes after the results.", "values": {"band_gap_eV": 3.4, "gap_type": "between opposite spins", "valence_top_at": "Γ", "conduction_bottom_at": "zone-boundary point k = (0.5, 0, 0.5)", "least_direct_gap_eV": 3.57, "least_direct_gap_at": "zone-boundary point k = (0, 0, 1)", "sizes_of_the_largest_moments_within_atomic_spheres_μB": {"Co": 2.64}}, "structure": {"cell": {"a": 7.307, "c": 8.279}, "sites": [["K", "2a", 0, 0, 0], ["Ag", "2b", 0, 0, 0.5], ["Co", "2c", 0, 0.5, 0.25], ["Br", "8g", 0.1962, 0.2441, 0.3323]], "relaxed_in": "r²SCAN+U+rVV10 (U = 2.3 eV on Co)", "starting_structure": "a calculated one from the Alexandria database"}, "ground_state": {"method": "r²SCAN+U+rVV10", "program": "dft", "energy_above_hull_meV_per_atom": 72, "band_gap_eV": 2.39, "magnetic_order": "ferromagnetic", "kind_of_order_is_decided_in_this_method": false}, "notes_on_the_results": {"notes": ["The valence top is in the majority spin, and the conduction bottom in the other.", "The remaining notes are on the crystal's structure and ground state.", "The crystal's relaxation moved far from the starting structure.", "The magnetic order is undecided, since the lowest states are too close to rank with confidence."]}, "run_times": {"this_property": ["HSE06 single point (7 atoms, 32 k-points, spin-polarised): 35 s on 16 vCPUs (Intel Xeon)."]}}